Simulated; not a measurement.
{"formula": "Zr4C2SbSe", "space_group": "P-6m2", "property": "orbital make-up of the electronic states", "method": {"name": "r²SCAN, with Löwdin's projections of the states", "program": "our DFT code", "known_error": "In our tests on 61 crystals, our DFT code and VASP agreed within 0.05 eV on a centre and 1 point on a share nine times in ten, but another choice of orbitals often changes a share by 10 to 60% of itself, and typically moves a centre by 0.1 eV, or by 0.3 for an early metal's d and 0.7 for a metal's p."}, "notes": ["Our DFT code projects the states on free atoms' orbitals, made orthogonal by Löwdin's method, and our own script averages over energy, so counts and shares are approximate.", "A shell's centre is the mean energy of the middle 80% of its filled states, over all its element's atoms, and its marks are the means around their 10% and 90% points. Its count includes its share of the bonds, so a formally empty shell has one too.", "Energies are from the Fermi level, and states are counted down to −17 eV. A shell may have gaps between its marks, so its centre is a mean and needn't be a level. Weight in a distant band can pull a mark far out, and the centre too.", "Densities of states are of both spins, and are converged to about 5%, except beside narrow peaks and in dips. Those at the Fermi level are averaged over about 0.1 eV, so beside a steep edge they take in its tail.", "The rest of the states lies in shells that aren't named, such as most elements' outer s, or in no orbital, as between the atoms. Most metals' empty p shells aren't projected on, so their neighbours' counts and shares take in part of that weight.", "These states are calculated without spin–orbit coupling, which would split Sb 5p and Se 4p."], "values": {"filled_shells": {"Zr 4d": {"electrons_per_atom": 3.0, "centre_eV": -3.1, "lower_mark_eV": null, "upper_mark_eV": -0.6}, "C 2p": {"electrons_per_atom": 3.3, "centre_eV": -3.36, "lower_mark_eV": -4.6, "upper_mark_eV": -2.6}, "Sb 5s": {"electrons_per_atom": 1.6, "centre_eV": -9.87, "lower_mark_eV": -11.4, "upper_mark_eV": -6.4}, "Sb 5p": {"electrons_per_atom": 3.6, "centre_eV": -3.28, "lower_mark_eV": -5.8, "upper_mark_eV": -0.7}, "Se 4p": {"electrons_per_atom": 4.6, "centre_eV": -4.61, "lower_mark_eV": -6.3, "upper_mark_eV": -2.5}}, "states_at_the_fermi_level_per_eV_per_atom": 0.37, "mean_states_per_eV_per_atom_in_ranges_from_the_fermi_level": {"−1.5 to 0 eV": 0.32, "−0.3 to 0 eV": 0.36, "0 to 0.3 eV": 0.33, "0 to 1.5 eV": 0.38}, "shares_at_the_fermi_level_percent": {"Zr 4d": 60, "Sb 5p": 29, "C 2p": 5, "Se 4p": 1, "Sb 5s": 1, "the rest": 3}, "states_at_the_fermi_level_per_eV_per_atom_of_its_element": {"Zr 4d": 0.45, "C 2p": 0.079, "Sb 5s": 0.015, "Sb 5p": 0.86, "Se 4p": 0.041}}, "structure": {"cell": {"a": 3.471, "c": 13.253}, "sites": [["Zr", "2g", 0, 0, 0.353], ["Zr", "2h", "1/3", "2/3", 0.1702], ["C", "2i", "2/3", "1/3", 0.2622], ["Sb", "1a", 0, 0, 0], ["Se", "1d", "1/3", "2/3", 0.5]], "relaxed_in": "r²SCAN", "starting_structure": "a calculated one from the Open Quantum Materials Database"}, "ground_state": {"method": "r²SCAN", "program": "our DFT code", "energy_above_hull_meV_per_atom": 8, "magnetic_order": "none"}, "notes_on_the_results": {"notes": ["Part of Zr 4d lies far down, among the s bands, which pull its lower mark down to −8.3 eV, so that isn't given as a value.", "Within 1.5 eV of the Fermi level the density of states, per eV and atom and averaged over about 0.1 eV, is highest (0.52) at −0.40 eV. Within 1.5 eV of the Fermi level it is lowest (0.24) at −1.35 eV."]}, "run_times": {"this_property": ["Our DFT code, r²SCAN single point with density of states (8 atoms, 432 k-points, 2,420-point k-mesh for the density of states): 56 s on 4 vCPUs (AMD EPYC)."]}}